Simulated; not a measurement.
{"formula": "In3Sn2", "space_group": "Immm", "property": "relaxed structure and formation energy", "method": {"name": "r²SCAN", "program": "dft", "known_error": "On alloys and other crystals with few anions or none in our tests, it missed measured formation enthalpies by 0.05 eV per atom and volumes by 1.5% on average."}, "notes": ["The hull is built from a list of measured and predicted phases of these elements, in the same method. Most of those were relaxed by a learned potential and then loosely by DFT, which in a few left the potential's cell as it was.", "The states at the Fermi level are averaged over about 0.1 eV.", "A label such as In1 counts that element's sites, in the structure's order.", "The formation energy is relative to tetragonal In and grey Sn.", "r²SCAN puts grey tin, the reference for Sn, about 0.1 eV per atom too far below white tin, the metal (against the real difference in Mehl et al., arXiv:2010.07168). So a metal's formation energy can be about 0.1 eV too high for each Sn atom, as our fit to measured intermetallics also finds, with a wide scatter. That changes its energy above the hull only where elemental Sn is a competing phase."], "structure": {"cell": {"a": 3.207, "b": 5.271, "c": 15.901}, "sites": [["In", "2a", 0, 0, 0], ["In", "4i", 0, 0, 0.1966], ["Sn", "4i", 0, 0, 0.3978]], "relaxed_in": "r²SCAN", "before_relaxation": {"source": "a calculated one from the Alexandria database", "space_group": "Immm", "cell": {"a": 3.34, "b": 4.929, "c": 16.701}, "sites": [["In", "2a", 0, 0, 0], ["In", "4i", 0, 0, 0.1981], ["Sn", "4i", 0, 0, 0.4004]]}}, "values": {"formation_energy_eV_per_atom": 0.09, "energy_above_hull_meV_per_atom": 101, "cohesive_energy_eV_per_atom": 2.65, "band_gap_eV": 0.0, "states_at_fermi_level_per_eV_per_atom": 0.47, "unenhanced_sommerfeld_coefficient_mJ_per_K2_per_mol_of_atoms": 1.11, "density_g_per_cm3": 7.19, "volume_Å3_per_atom": 26.88, "magnetic_order": "none", "formation_energy_with_spin_orbit_eV_per_atom": 0.092, "band_gap_with_spin_orbit_eV": 0.0, "states_at_fermi_level_with_spin_orbit_per_eV_per_atom": 0.47, "dimensions_of_bonding": 3, "is_polar": false, "nearest_neighbours_Å": {"In–In": 3.13, "In–Sn": 3.2}, "neighbours": {"In1": "4 In (2 at 3.13 and 2 at 3.21 Å) and 8 Sn at 3.49 Å [cuboctahedron]", "In2": "7 In (1 at 3.13, 2 at 3.21 and 4 at 3.52 Å) and 5 Sn (1 at 3.20 and 4 at 3.43 Å) [cuboctahedron]", "Sn": "9 In (1 at 3.20, 4 at 3.43 and 4 at 3.49 Å) and 3 Sn (2 at 3.21 and 1 at 3.25 Å) [cuboctahedron]"}, "lowest_mixture_of_other_formulas": [{"formula": "In", "space_group": "Cmce", "share_of_atoms": 0.6, "formation_energy_eV_per_atom": -0.019, "lies_below_the_elements_reference": true, "structure_is_by_analogy": true}, {"formula": "Sn", "share_of_atoms": 0.4}], "energy_above_that_mixture_meV_per_atom": 101}, "notes_on_the_results": {"notes": ["DFT reaches this structure both by itself and after a learned potential has taken the relaxation's first steps. No distortion of lower symmetry was looked for, except any that an order of spins or orbitals brings, so the crystal may be unstable against one.", "The values with spin–orbit coupling rest on a further run, with no atom moved. All the others leave it out. The coupling's change in the states at the Fermi level is only rough, above all near a band's edge, since its tetrahedra aren't corrected for the bands' curvature.", "Another structure of this formula, one from Alexandria in space group R-3m, lies 10 meV per atom above the crystal.", "No moments survive from a start with parallel spins."]}, "run_times": {"relaxation_and_ground_state": ["The learned potential PET-MAD, first guess at the structure, which DFT may not use (5 atoms): 22 s on 4 vCPUs (AMD EPYC).", "r²SCAN single point, 4 runs (5 atoms): from 10 s (288 k-points, spin-polarised, light settings) to 13 s (60 k-points, spin-polarised) on 4 vCPUs, summing to 44 s.", "r²SCAN relaxation, 4 runs (5 atoms): from 14 s (120 k-points, 3 steps) to 3.1 min (288 k-points, 15 steps) on 4 vCPUs, summing to 6.0 min.", "r²SCAN relaxation (5 atoms, 675 k-points, 25 steps): 2.0 min on 16 vCPUs (Intel Xeon).", "r²SCAN single point with band energies (5 atoms, 320 k-points, bands at 286 k-points): 36 s on 4 vCPUs (Intel Xeon).", "r²SCAN single point with density of states (5 atoms, 200 k-points, 1,600-point k-mesh for the density of states): 27 s on 4 vCPUs (Intel Xeon).", "r²SCAN+SOC single point with density of states (5 atoms, 200 k-points, 1,600-point k-mesh for the density of states): 89 s on 16 vCPUs (AMD EPYC).", "Together these used 88 vCPU-minutes."]}}